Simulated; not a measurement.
{"formula": "Ba2Ag4Zn3Al", "space_group": "P-4m2", "property": "plasma frequency and Fermi velocity", "method": {"name": "r²SCAN", "program": "The DFT code and BoltzTraP2 26.3.1", "known_error": "In our tests on 28 metals, its plasma frequencies missed the measured ones by 13% in the median and were mostly too high, most of all in the magnets Fe and FeSn, at 1.7 and 2.6 times the measured."}, "notes": ["BoltzTraP2 interpolated the bands from 594 irreducible k-points. The sums over the Fermi surface are at 300 K, without spin–orbit coupling. The plasma frequency is Drude's, unscreened. All electrons are taken to have one mean free path λ, which isn't calculated. Correlations that make electrons heavier are left out."], "values": {"plasma_frequency_eV": 3.93, "rms_fermi_velocity_1e5_m_per_s": 5.37, "resistivity_times_mean_free_path_1e-16_ohm_m2": 18.6, "lowest_plasma_frequency_eV": 3.36, "highest_plasma_frequency_eV": 4.19, "resistivity_times_mean_free_path_along_best_axis_1e-16_ohm_m2": 16.1, "resistivity_times_mean_free_path_along_worst_axis_1e-16_ohm_m2": 27.2}, "structure": {"cell": {"a": 4.709, "c": 10.525}, "sites": [["Ba", "2g", 0, 0.5, 0.2459], ["Ag", "1a", 0, 0, 0], ["Ag", "1b", 0.5, 0.5, 0], ["Ag", "2g", 0, 0.5, 0.6217], ["Zn", "1c", 0.5, 0.5, 0.5], ["Zn", "2g", 0, 0.5, 0.8789], ["Al", "1d", 0, 0, 0.5]], "relaxed_in": "r²SCAN", "starting_structure": "a calculated one from the Alexandria database"}, "ground_state": {"method": "r²SCAN", "program": "dft", "energy_above_hull_meV_per_atom": 71, "magnetic_order": "none"}, "notes_on_the_results": {"notes": ["The plasma frequency is 4.19 eV in the ab plane and 3.36 along c, with a root mean square of 3.93. On their own k-mesh, these sums have 0.48 states per eV and atom at the Fermi level.", "The resistivity times λ is 16.1 × 10⁻¹⁶ Ω m² in the ab plane and 27.2 along c, with a harmonic mean of 18.6."]}, "run_times": {"this_property": ["r²SCAN single point with band energies (10 atoms, 196 k-points, bands at 40 k-points): 29 s on 4 vCPUs (AMD EPYC).", "r²SCAN single point with band energies, 6 runs (10 atoms, 196 k-points): from 16 s (bands at 105 k-points) to 44 s (bands at 320 k-points) on 16 vCPUs (AMD EPYC), summing to 3.1 min.", "BoltzTraP2, band interpolation and Boltzmann transport, 4 runs (10 atoms, 10 bands): from 6 s (40 irreducible k-points) to 8 s (228 irreducible k-points) on 4 vCPUs (AMD EPYC), summing to 27 s.", "Together these used 54 vCPU-minutes."]}}